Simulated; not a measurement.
{"formula": "Sr3Ag4Au4", "space_group": "Immm", "property": "Mössbauer parameters", "of": {"nucleus": "197Au"}, "method": {"name": "r²SCAN", "program": "dft", "known_error": "Those of linear gold(I) were 11 to 38% too small, and those of square-planar gold(III) up to 1.9 mm/s off, most of all where the measured one is near zero."}, "notes": ["Spin–orbit coupling is left out, which can move the gradients at and beside Au. In our tests it moved some heavy elements' by next to nothing, and Bi's in Bi₂Se₃ by over half.", "The line was fitted to shifts from −1.47 to +2.45 mm/s, so one outside that range may be further off."], "structure": {"cell": {"a": 4.035, "b": 4.528, "c": 29.549}, "sites": [["Sr", "2a", 0, 0, 0], ["Sr", "4j", 0.5, 0, 0.3542], ["Ag", "4i", 0, 0, 0.2544], ["Ag", "4j", 0.5, 0, 0.0969], ["Au", "4i", 0, 0, 0.4534], ["Au", "4j", 0.5, 0, 0.1883]], "relaxed_in": "r²SCAN", "starting_structure": "a calculated one from the Alexandria database"}, "values": {"sites": {"Au1": {"isomer_shift_mm_per_s": null, "quadrupole_splitting_mm_per_s": 2.55, "Vzz_1e21_V_per_m2": 24.0, "asymmetry": 0.08, "Vzz_axis": "along a"}, "Au2": {"isomer_shift_mm_per_s": null, "quadrupole_splitting_mm_per_s": -2.42, "Vzz_1e21_V_per_m2": -21.8, "asymmetry": 0.53, "Vzz_axis": "along c (towards a neighbouring Ag)"}}}, "ground_state": {"method": "r²SCAN", "program": "dft", "energy_above_hull_meV_per_atom": 40, "magnetic_order": "none"}, "notes_on_the_results": {"notes": ["The parameters are for atoms at rest. Velocities are for the γ ray of 77.3 keV. The splitting has the sign of eQVzz, for the ground level's tabulated quadrupole moment Q of +547 mb (Stone, IAEA, INDC(NDS)-0833, 2021). A site's number counts its element's sites in the structure's order.", "At Au1 the isomer shift comes out as +5.40 mm/s.", "At Au2 the isomer shift comes out as +5.08 mm/s.", "By Löwdin's projections in the DFT code, Au1's d orbitals hold 9.76 electrons, and dxy + dx²−y² − (dxz + dyz)/2 − dz² is −0.02, with z along the axis of Vzz; Au2's d orbitals hold 9.75 electrons, and dxy + dx²−y² − (dxz + dyz)/2 − dz² is +0.01, with z along the axis of Vzz. These counts move charge from anions to cations, so they compare only between sites with like neighbours, and to about 0.03 electron. A positive imbalance makes Vzz more positive, but uneven p orbitals, which aren't counted, often outweigh it.", "The isomer shift is against a source in Pt, from the density at the nucleus by a straight line that is fitted to the measured shifts of 12 sites. It misses those by nearly a fifth of their range, so the shift isn't given as a value."]}, "run_times": {"this_property": ["r²SCAN single point with electric field gradients (11 atoms, 880 k-points): 2.8 min on 4 vCPUs (Intel Xeon).", "r²SCAN single point with electric field gradients on a coarser k-mesh as a check (11 atoms, 392 k-points): 2.0 min on 4 vCPUs (Intel Xeon).", "r²SCAN single point (11 atoms, 392 k-points): 23 s on 16 vCPUs (AMD EPYC).", "Together these used 25 vCPU-minutes."]}}